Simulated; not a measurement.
{"formula": "Mn3Sn2Se2", "space_group": "R-3m", "property": "magnetic ground state among collinear orders", "method": {"name": "r²SCAN", "program": "dft", "known_error": "On metals of V to Ni other than oxides and halides in our tests, it told rightly whether a magnet has a net moment or is an antiferromagnet in 82 of 96, made strong magnets' net moments 14% too large on average, and gave moments to 13 of 22 that have no magnetic order. Its competing phases and elements may have used any of our builds. Put on one zero, their energies agreed within 0.13 meV per atom in nine of ten, but about one magnetic run in fifty ended in another state."}, "notes": ["The moments are spins alone, and a site's is that within a sphere whose radius is about 0.4 of its atom's shortest bond.", "A label such as Sn1 counts that element's sites, in the structure's order.", "The values with spin–orbit coupling rest on a further run, with no atom moved and the spins started along c. All the others leave it out.", "Moments that are too large can reverse the polarisation's sign, as they do in iron.", "In our tests r²SCAN made most magnetic metals' net moments too large, a few by over half. A weak moment can be several times too large, and even a large one may not be real.", "r²SCAN's large moments on Mn made several metals' volumes over 5% too large in our tests."], "caution": "Some of these results are doubtful; see the notes after them.", "values": {"magnetic_order": "ferrimagnetic", "kind_of_order_is_decided_in_this_method": true, "net_moment_μB_per_formula_unit": 3.46, "magnetisation_T": 0.28, "site_moments_μB": {"Mn": [3.59, -3.6], "Sn1": -0.09, "Sn2": -0.04}, "spin_polarisation_at_fermi_level_percent": -13, "with_spin_orbit": {"sizes_of_spin_moments_μB": {"Mn": 3.6}, "net_spin_moment_μB_per_formula_unit": 3.4}, "without_it_on_the_same_k_points": {"sizes_of_spin_moments_μB": {"Mn": 3.6}, "net_spin_moment_μB_per_formula_unit": 3.4}, "list_of_orders": [{"order": "the ground state's order (spins opposed in 2/3 of the Mn–Mn pairs at 3.00 Å, 2/3 at 4.96 Å and 2/3 at 5.20 Å)", "energy_meV_per_magnetic_atom": -2.5}, {"order": "parallel spins", "energy_meV_per_magnetic_atom": 0}, {"order": "spins opposed in none of the Mn–Mn pairs at 3.00 Å, half at 4.96 Å and none at 5.20 Å", "energy_meV_per_magnetic_atom": 76}, {"order": "spins opposed in 2/3 of the Mn–Mn pairs at 3.00 Å, 2/3 at 4.96 Å and 1/3 at 5.20 Å", "energy_meV_per_magnetic_atom": 85}]}, "structure": {"cell": {"a": 5.943, "c": 14.131}, "sites": [["Mn", "9d", 0.5, 0, 0.5], ["Sn", "3a", 0, 0, 0], ["Sn", "3b", 0, 0, 0.5], ["Se", "6c", 0, 0, 0.2886]], "relaxed_in": "r²SCAN", "starting_structure": "a calculated one from the Open Quantum Materials Database"}, "ground_state": {"method": "r²SCAN", "program": "dft", "energy_above_hull_meV_per_atom": 238}, "notes_on_the_results": {"notes": ["By their coarse meshes of k-points, the list's energies can be several meV off.", "The polarisation is averaged over about 0.1 eV, and is negative since it favours the minority spin.", "Spins are opposed in 2/3 of the Mn–Mn pairs at 2.97 Å.", "This is the lowest state found from 13 collinear starts. The list's distances and energies, per Mn, are from rougher runs with fewer k-points, on the structure relaxed from parallel spins. With the two compared states relaxed and with the full k-points, this state lies 8.8 meV per Mn below parallel spins. The list leaves out further states, from +86 up.", "In its magnetic order, a distortion strains the crystal by up to 0.8%, which is averaged out in the structure that is given."]}}